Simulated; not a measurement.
{"formula": "Sc2O3", "space_group": "Pnma", "property": "Seebeck coefficient against doping and temperature", "of": {"carriers": "electrons"}, "method": {"name": "Boltzmann equation at a constant relaxation time, on r²SCAN's bands with spin–orbit coupling", "program": "The DFT code and BoltzTraP2 26.3.1", "known_error": "In our only tests with gaps over 1 eV in r²SCAN, on three oxides and TiCoSb, whose gaps reach 2.2 eV, it fell short of all 14 measured coefficients, typically by a third. Our checks add no k-points between the lines that a note describes, so a value can occasionally be off by several times what they show, above all where many bands cross near an edge, as in a supercell."}, "notes": ["Each mass is that of one parabolic band with as many electrons and the same conductivity or Seebeck coefficient.", "The values without an axis are for grains of all orientations side by side.", "While one sign of carrier conducts, the coefficient depends on how the relaxation time changes with energy, and not on its length. The second set of values has scattering in proportion to the density of states, which in doped crystals missed measurements by more, nearly always falling short, and sometimes had the wrong sign.", "The highest power factor is sought among the dopings of 10¹⁷ to 10²¹ per cm³ that give the coefficient the carriers' own sign, and leave the Fermi level within 0.5 eV of the gap.", "Doping only moves the Fermi level in the static crystal's bands, which is crude at 10²¹ per cm³. Phonon drag and polarons are left out, and whether the crystal can be so doped or so heated isn't calculated.", "The remaining notes are on the crystal's structure and ground state.", "The gap in r²SCAN is typically 20 to 30% too narrow, by our tests."], "caution": "The crystal's structure or ground state is in some doubt; see the notes after the results.", "values": {"net_doping_per_cm3": [1e+18, 1e+19, 1e+20, 1e+21], "seebeck_coefficient_microvolt_per_K": {"300 K": [-473, -278, -110, -26], "600 K": [-565, -367, -181, -52], "900 K": [-618, -420, -229, -75]}, "seebeck_coefficient_with_scattering_by_density_of_states_microvolt_per_K": {"300 K": [-427, -234, -76, -9], "600 K": [-515, -319, -137, -19], "900 K": [-565, -368, -178, -31]}, "seebeck_coefficient_by_axis_microvolt_per_K": {"a": {"300 K": [-474, -279, -110, -26], "600 K": [-564, -367, -180, -50], "900 K": [-617, -419, -227, -70]}, "b": {"300 K": [-474, -280, -111, -29], "600 K": [-567, -370, -184, -59], "900 K": [-623, -425, -234, -88]}, "c": {"300 K": [-472, -277, -108, -23], "600 K": [-563, -366, -179, -46], "900 K": [-615, -417, -225, -68]}}, "conductivity_over_relaxation_time_1e18_per_ohm_m_s": {"300 K": [0.032, 0.32, 3.1, 26], "600 K": [0.031, 0.31, 3.0, 25], "900 K": [0.03, 0.29, 2.9, 24]}, "conductivity_over_relaxation_time_by_axis_1e18_per_ohm_m_s": {"a": {"300 K": [0.032, 0.32, 3.1, 26], "600 K": [0.031, 0.31, 3.0, 25], "900 K": [0.029, 0.29, 2.9, 24]}, "b": {"300 K": [0.03, 0.3, 2.9, 26], "600 K": [0.029, 0.29, 2.9, 26], "900 K": [0.028, 0.28, 2.8, 25]}, "c": {"300 K": [0.034, 0.34, 3.3, 27], "600 K": [0.033, 0.33, 3.2, 25], "900 K": [0.031, 0.31, 3.0, 24]}}, "fermi_level_above_the_conduction_band_bottom_eV": {"300 K": [-0.08, -0.01, 0.08, 0.38], "600 K": [-0.21, -0.09, 0.06, 0.37], "900 K": [-0.37, -0.18, 0.02, 0.35]}, "conductivity_mass_in_electron_masses": {"300 K": [0.88, 0.88, 0.9, 1.1], "600 K": [0.91, 0.91, 0.93, 1.1], "900 K": [0.95, 0.96, 0.97, 1.2]}, "seebeck_mass_in_electron_masses": {"300 K": [0.86, 0.86, 0.87, 0.87], "600 K": [0.87, 0.87, 0.88, 0.87], "900 K": [0.88, 0.88, 0.88, 0.87]}, "highest_power_factor_over_relaxation_time_1e10_W_per_m_K2_s": {"300 K": 3.8, "600 K": 10, "900 K": 18}, "doping_at_that_power_factor_per_cm3": {"300 K": 7e+19, "600 K": 2e+20, "900 K": 3e+20}, "seebeck_coefficient_at_that_power_factor_microvolt_per_K": {"300 K": -131, "600 K": -133, "900 K": -143}, "gap_of_these_bands_eV": 2.88}, "structure": {"cell": {"a": 5.613, "b": 3.049, "c": 12.067}, "sites": [["Sc", "4c", 0.1781, 0.25, 0.1984], ["Sc", "4c", 0.2605, 0.25, 0.951], ["O", "4c", 0.026, 0.25, 0.3948], ["O", "4c", 0.1353, 0.25, 0.7797], ["O", "4c", 0.3647, 0.25, 0.5646]], "relaxed_in": "r²SCAN", "starting_structure": "a calculated one from the Materials Cloud three-dimensional crystals database, as copied in the data set Massive Atomic Diversity"}, "ground_state": {"method": "r²SCAN", "program": "dft", "energy_above_hull_meV_per_atom": 151, "magnetic_order": "none"}, "notes_on_the_results": {"notes": ["The bands have a gap of 2.88 eV, against a gap of 2.89 eV without spin–orbit coupling.", "The sums count the calculated bands' states within 1.2 eV of the band edges, with BoltzTraP2's limit on the Fermi function's argument (fd._FD_XMAX) set to 60. For the second set, our script finds the mean squared velocity at each energy in bins of 0.005 meV, on up to eight randomly shifted k-meshes.", "BoltzTraP2 interpolated the bands from 723 k-points that symmetry leaves distinct, and misses further points near the edges by about 1 meV. The crystal's lattice planes lie up to 12.1 Å apart, so each k-point near a band edge was put on a line of 16 across the zone, at right angles to those planes. As a check, the sums were repeated with lines of half as many, and with a Fourier series that is smoother from one line to the next, each time with other random shifts. That changes the given tables of Seebeck coefficients and conductivities by 4% or less, with a coefficient's size taken as at least 86 μV/K and at most 500.", "The remaining notes are on the crystal's structure and ground state.", "The crystal lies 151 meV per atom above another structure of this formula, a measured one (COD 4501808) in space group Ia-3."]}, "run_times": {"this_property": ["r²SCAN+SOC single point with band energies, 6 runs (20 atoms, 40 k-points): from 26 s (bands at 45 k-points) to 2.0 min (bands at 187 k-points) on 16 vCPUs, summing to 7.2 min.", "BoltzTraP2, band interpolation and Boltzmann transport, 3 runs (20 atoms, 14 bands): from 24 s (388 irreducible k-points) to 40 s (723 irreducible k-points) on 4 vCPUs (AMD EPYC), summing to 90 s.", "Together these used 2.0 vCPU-hours."]}}